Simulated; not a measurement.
{"formula": "C17H16OS", "space_group": "P-1", "property": "electric field gradients and quadrupole couplings", "method": {"name": "r²SCAN+rVV10", "program": "dft", "known_error": "In our tests on 74 crystals, 83 quadrupole couplings of various elements lay typically 10% from the measured ones, and within 25% four times in five, though small ones can be far off."}, "notes": ["The gradients are for atoms at rest. Vzz is the tensor's principal value of largest size. A coupling is the size of eQVzz/h, for the isotope's tabulated quadrupole moment Q (Stone, IAEA, INDC(NDS)-0833, 2021). A site's number counts its element's sites in the structure's order.", "Our tests had no ²H. Where water or a CH₃, NH₃ or NH₄ group turns, a measured coupling is an average, and can be far smaller.", "The remaining notes are on the crystal's structure and ground state.", "In a crystal of molecules, the gap in r²SCAN+rVV10 was typically 35 to 45% narrower than by G₀W₀ in our tests."], "values": {"sites": {"C1": {"Vzz_1e21_V_per_m2": -0.93, "asymmetry": 0.79}, "C2": {"Vzz_1e21_V_per_m2": 3.09, "asymmetry": 0.09}, "C3": {"Vzz_1e21_V_per_m2": 3.14, "asymmetry": 0.06}, "C4": {"Vzz_1e21_V_per_m2": 2.82, "asymmetry": 0.15}, "C5": {"Vzz_1e21_V_per_m2": 2.7, "asymmetry": 0.5}, "C6": {"Vzz_1e21_V_per_m2": 5.56, "asymmetry": 0.16}, "C7": {"Vzz_1e21_V_per_m2": 2.05, "asymmetry": 0.48}, "C8": {"Vzz_1e21_V_per_m2": -1.03, "asymmetry": 0.64}, "C9": {"Vzz_1e21_V_per_m2": 2.43, "asymmetry": 0.67}, "C10": {"Vzz_1e21_V_per_m2": 2.83, "asymmetry": 0.15}, "C11": {"Vzz_1e21_V_per_m2": 2.7, "asymmetry": 0.17}, "C12": {"Vzz_1e21_V_per_m2": 3.04, "asymmetry": 0.1}, "C13": {"Vzz_1e21_V_per_m2": 2.11, "asymmetry": 0.48}, "C14": {"Vzz_1e21_V_per_m2": 2.89, "asymmetry": 0.15}, "C15": {"Vzz_1e21_V_per_m2": 3.15, "asymmetry": 0.06}, "C16": {"Vzz_1e21_V_per_m2": 2.75, "asymmetry": 0.13}, "C17": {"Vzz_1e21_V_per_m2": 3.05, "asymmetry": 0.12}, "H1": {"Vzz_1e21_V_per_m2": 2.61, "asymmetry": 0.01, "isotope": "2H", "quadrupole_coupling_size_MHz": 0.181, "highest_NQR_line_MHz": 0.136}, "H2": {"Vzz_1e21_V_per_m2": 2.71, "asymmetry": 0.03, "isotope": "2H", "quadrupole_coupling_size_MHz": 0.187, "highest_NQR_line_MHz": 0.142}, "H3": {"Vzz_1e21_V_per_m2": 2.83, "asymmetry": 0.06, "isotope": "2H", "quadrupole_coupling_size_MHz": 0.195, "highest_NQR_line_MHz": 0.149}, "H4": {"Vzz_1e21_V_per_m2": 2.67, "asymmetry": 0.02, "isotope": "2H", "quadrupole_coupling_size_MHz": 0.185, "highest_NQR_line_MHz": 0.139}, "H5": {"Vzz_1e21_V_per_m2": 2.69, "asymmetry": 0.03, "isotope": "2H", "quadrupole_coupling_size_MHz": 0.186, "highest_NQR_line_MHz": 0.141}, "H6": {"Vzz_1e21_V_per_m2": 2.83, "asymmetry": 0.05, "isotope": "2H", "quadrupole_coupling_size_MHz": 0.195, "highest_NQR_line_MHz": 0.149}, "H7": {"Vzz_1e21_V_per_m2": 2.83, "asymmetry": 0.07, "isotope": "2H", "quadrupole_coupling_size_MHz": 0.195, "highest_NQR_line_MHz": 0.15}, "H8": {"Vzz_1e21_V_per_m2": 2.85, "asymmetry": 0.06, "isotope": "2H", "quadrupole_coupling_size_MHz": 0.197, "highest_NQR_line_MHz": 0.15}, "H9": {"Vzz_1e21_V_per_m2": 2.63, "asymmetry": 0.01, "isotope": "2H", "quadrupole_coupling_size_MHz": 0.182, "highest_NQR_line_MHz": 0.137}, "H10": {"Vzz_1e21_V_per_m2": 2.87, "asymmetry": 0.08, "isotope": "2H", "quadrupole_coupling_size_MHz": 0.198, "highest_NQR_line_MHz": 0.152}, "H11": {"Vzz_1e21_V_per_m2": 2.84, "asymmetry": 0.07, "isotope": "2H", "quadrupole_coupling_size_MHz": 0.196, "highest_NQR_line_MHz": 0.151}, "H12": {"Vzz_1e21_V_per_m2": 2.88, "asymmetry": 0.06, "isotope": "2H", "quadrupole_coupling_size_MHz": 0.199, "highest_NQR_line_MHz": 0.153}, "H13": {"Vzz_1e21_V_per_m2": 2.68, "asymmetry": 0.01, "isotope": "2H", "quadrupole_coupling_size_MHz": 0.185, "highest_NQR_line_MHz": 0.139}, "H14": {"Vzz_1e21_V_per_m2": 2.87, "asymmetry": 0.06, "isotope": "2H", "quadrupole_coupling_size_MHz": 0.198, "highest_NQR_line_MHz": 0.152}, "H15": {"Vzz_1e21_V_per_m2": 2.88, "asymmetry": 0.06, "isotope": "2H", "quadrupole_coupling_size_MHz": 0.199, "highest_NQR_line_MHz": 0.152}, "H16": {"Vzz_1e21_V_per_m2": 2.86, "asymmetry": 0.07, "isotope": "2H", "quadrupole_coupling_size_MHz": 0.197, "highest_NQR_line_MHz": 0.152}, "O": {"Vzz_1e21_V_per_m2": -18.5, "asymmetry": 0.33, "Vzz_axis": "at 90° to its shortest bond (to C)", "isotope": "17O", "quadrupole_coupling_size_MHz": 11.5, "highest_NQR_line_MHz": 3.37}, "S": {"Vzz_1e21_V_per_m2": -26.6, "asymmetry": 0.56, "isotope": "33S", "quadrupole_coupling_size_MHz": 44.7, "highest_NQR_line_MHz": 23.5}}}, "structure": {"cell": {"a": 5.704, "b": 9.487, "c": 12.901, "alpha": 101.99, "beta": 94.59, "gamma": 105.69}, "sites": [["C", "2i", -0.0062, 0.4865, 0.3204], ["C", "2i", -0.0058, 0.9057, 0.7532], ["C", "2i", 0.0006, 0.2679, 0.9771], ["C", "2i", 0.0411, 0.3879, 0.0657], ["C", "2i", 0.053, 0.1106, 0.663], ["C", "2i", 0.0605, 0.6095, 0.4218], ["C", "2i", 0.0937, 0.4648, 0.7787], ["C", "2i", 0.1231, 0.3063, 0.5487], ["C", "2i", 0.1497, 0.5932, 0.8769], ["C", "2i", 0.1443, 0.0349, 0.7314], ["C", "2i", 0.1949, 0.945, 0.3815], ["C", "2i", 0.2327, 0.8346, 0.056], ["C", "2i", 0.2275, 0.2464, 0.6378], ["C", "2i", 0.2522, 0.1499, 0.2931], ["C", "2i", 0.3465, 0.0743, 0.3595], ["C", "2i", 0.383, 0.6964, 0.9106], ["C", "2i", 0.4244, 0.8158, 0.9998], ["H", "2i", 0.0529, 0.6292, 0.2086], ["H", "2i", 0.0394, 0.2148, 0.4779], ["H", "2i", 0.0695, 0.8482, 0.8059], ["H", "2i", 0.1541, 0.6069, 0.6667], ["H", "2i", 0.1552, 0.4477, 0.3072], ["H", "2i", 0.1503, 0.2568, 0.9323], ["H", "2i", 0.2213, 0.4704, 0.0889], ["H", "2i", 0.2641, 0.9279, 0.1254], ["H", "2i", 0.278, 0.3859, 0.5265], ["H", "2i", 0.2709, 0.8902, 0.4358], ["H", "2i", 0.3362, 0.0783, 0.7674], ["H", "2i", 0.3699, 0.2527, 0.2789], ["H", "2i", 0.3895, 0.2154, 0.6129], ["H", "2i", 0.3929, 0.1053, 0.9752], ["H", "2i", 0.5349, 0.6832, 0.8681], ["H", "2i", 0.5375, 0.1186, 0.396], ["O", "2i", 0.254, 0.6359, 0.4803], ["S", "2i", 0.3616, 0.3984, 0.7581]], "relaxed_in": "r²SCAN+rVV10", "starting_structure": "a measured one from the Crystallography Open Database"}, "ground_state": {"method": "r²SCAN+rVV10", "program": "dft", "energy_above_hull_meV_per_atom": 154, "magnetic_order": "none"}, "notes_on_the_results": {"notes": ["By Löwdin's projections, O's p orbital along the axis of Vzz holds 1.86 electrons, and the two across it 1.44 each on average. These counts move charge from anions to cations, so they compare only between sites with like neighbours, and to about 0.03 electron. In our tests such counts followed large changes of a gradient, but not always those of about 10%.", "The remaining notes are on the crystal's structure and ground state.", "Its volume ends 7% smaller than in the measured structure from which it began. The calculation leaves out thermal and zero-point expansion."]}, "run_times": {"this_property": ["r²SCAN+rVV10 single point with electric field gradients (70 atoms, 80 k-points): 27 s on 16 vCPUs (AMD EPYC).", "r²SCAN+rVV10 single point (70 atoms, 80 k-points): 47 s on 16 vCPUs (AMD EPYC).", "Together these used 20 vCPU-minutes."]}}